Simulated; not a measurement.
{"formula": "CsNiCoCl6", "space_group": "P312", "property": "band gap", "method": {"name": "HSE06, without phonons or spin–orbit coupling", "program": "dft", "known_error": "In our tests on 44 magnetic insulators of 3d metals, HSE06 missed the measured gap, mostly an edge of absorption, by 0.7 eV on average, and was usually too wide."}, "notes": ["The least direct gap is taken within one spin.", "If this gap lies between the filled and the empty d levels of Co, HSE06 may overstate it, since in pyrite it sets such levels over 1 eV farther apart than GW does (Zhang and Jiang, 2021, Front. Chem. 9, 747972).", "HSE06's band edges were sought on its k-mesh, at points where the ground state's bands lie at or near their edges, and where its own levels pointed to a narrower gap. So a place that symmetry doesn't fix is usually taken from those bands, and is only rough.", "Excitations within a partly filled d shell can absorb light far below this gap.", "Coordinates of k are in the reciprocal axes of the conventional cell.", "The remaining notes are on the crystal's structure and ground state.", "r²SCAN+U+rVV10 can choose the wrong magnetic order, or give one to a crystal that really has none."], "caution": "The crystal's structure or ground state is in some doubt; see the notes after the results.", "values": {"band_gap_eV": 3.25, "gap_type": "indirect", "valence_top_at": "near k = (0, 0, 0.06)", "conduction_bottom_at": "K", "least_direct_gap_eV": 3.28, "least_direct_gap_at": "near k = (0.33, 0.33, 0.15)", "sizes_of_the_largest_moments_within_atomic_spheres_μB": {"Ni": 1.69}}, "structure": {"cell": {"a": 6.04, "c": 7.822}, "sites": [["Cs", "1a", 0, 0, 0], ["Ni", "1d", "1/3", "2/3", 0.5], ["Co", "1f", "2/3", "1/3", 0.5], ["Cl", "6l", 0.3705, 0.0153, 0.6677]], "relaxed_in": "r²SCAN+U+rVV10 (U = 2.4 eV on Ni and 2.3 eV on Co)", "starting_structure": "a calculated one from the Alexandria database"}, "ground_state": {"method": "r²SCAN+U+rVV10", "program": "dft", "energy_above_hull_meV_per_atom": 93, "band_gap_eV": 2.18, "magnetic_order": "ferromagnetic", "kind_of_order_is_decided_in_this_method": false}, "notes_on_the_results": {"notes": ["Both edges belong to the majority spin.", "The remaining notes are on the crystal's structure and ground state.", "The magnetic order is undecided, since the lowest states are too close to rank with confidence."]}, "run_times": {"this_property": ["HSE06 single point with band energies (9 atoms, 36 k-points, bands at 8 k-points, spin-polarised): 3.0 min on 16 vCPUs (Intel Xeon)."]}}